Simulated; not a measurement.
{"formula": "Pd3Pt2Au4", "space_group": "C2/m", "property": "Bader charges", "method": {"name": "r²SCAN, with Bader's analysis of the density", "program": "our DFT code", "known_error": "In our tests on over 100 crystals, our DFT code's and VASP's mean charges of an element differed by 0.01 e in the median, and by about 0.3 e at most, in perchlorates, where our DFT code's match a calculation with all the electrons."}, "notes": ["A Bader charge is not an oxidation state: in a salt it's usually smaller, and in an alloy it also counts how the atoms share the space.", "Our own script averages the atoms' charges, and gives any maximum of the density on a bond between two like atoms of a non-metal or metalloid to those atoms.", "Electrons between the atoms, as in an electride, count as an atom's unless the density has a maximum there.", "The values leave out spin–orbit coupling."], "structure": {"cell": {"a": 9.466, "b": 2.831, "c": 11.663, "beta": 111.96}, "sites": [["Pd", "2a", 0, 0, 0], ["Pd", "4i", 0.111, 0, 0.4393], ["Pt", "4i", 0.4432, 0, 0.7792], ["Au", "4i", 0.2205, 0, 0.8872], ["Au", "4i", 0.3364, 0, 0.3405]], "relaxed_in": "r²SCAN", "starting_structure": "a calculated one from the Alexandria database"}, "values": {"mean_charges_e": {"Pd": 0.09, "Pt": -0.12, "Au": -0.01}, "mean_basin_volumes_Å3": {"Pd": 14.9, "Pt": 16.9, "Au": 16.6}}, "ground_state": {"method": "r²SCAN", "program": "our DFT code", "energy_above_hull_meV_per_atom": 57, "magnetic_order": "none"}, "run_times": {"this_property": ["Our DFT code, r²SCAN single point with Bader charges (9 atoms, 735 k-points): 18 s on 16 vCPUs (AMD EPYC)."]}}